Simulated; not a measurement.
{"property": "adsorption energy", "adsorbate": "TiCl4", "adsorbate_name": "titanium tetrachloride", "adsorbate_formula": "Cl4Ti", "surface": "a free monolayer of WSe₂", "series": ["Adsorption of the compounds MCl4 on a free monolayer of WSe₂, changing the central atom M", "Adsorption of TiCl4 on layered materials, changing the material"], "definition": "The energy of the slab with one adsorbate, less those of the relaxed clean slab and the free adsorbate, so that a negative one means binding. It has no zero-point, thermal or spin–orbit term.", "method": "Plane-wave PAW DFT, with a dipole correction and Gaussian smearing of 0.01 eV, extrapolated to none. r²SCAN+rVV10 relaxed the slabs at a cutoff of 570 eV with a shifted 2×2 mesh. rev-vdW-DF2, RPBE-D3, HSE06-D3 and ωB97M-V are self-consistent single points on those structures, at 510 eV (570 for ωB97M-V). D3 is the dftd3 library's, with zero damping for RPBE and Becke–Johnson damping for HSE06. The free adsorbate is in a box, at Γ. The DFT code's cutoffs are the middle of a smooth edge, and its single points have its search for lower electronic states. The slab's runs have no spin, and that with the adsorbate was tested for a magnetic state.", "slab": "The sheet has the bulk crystal's lattice, and one atom is held so that it can't drift. Its cell has 32 Se and 16 W, and one adsorbate on one side, which is 0.66 per nm².", "search": "The learned potential PET-MAD with D3 and another learned potential proposed poses from 208 starts and 48 further moves. DFT took a few steps in 10 trials, and went on to relax 4. The search was for the whole molecule, and didn't look for its reactions, whose products may lie much lower. Starts were put in contact, so a barrier may lie between the gas and a structure here.", "known_errors": "Against 9 measured energies of hydrocarbons, N₂ and CO on graphite or graphene, r²SCAN+rVV10 passed our check. It missed them by 0.01 eV on average (3% of their mean), and changes between like cases by 0.02 eV (7%). The other methods' errors in the energies were 6% in rev-vdW-DF2 and 6% in RPBE-D3. None of those adsorbates had Cl or Ti, so this case counts as unchecked. In 76 adsorptions of molecules on silicon and, less often, its oxide and nitride, mostly weak ones, the mean differences from our values corrected to CCSD(T) were 8% (0.05 eV) for r²SCAN+rVV10, 10% for rev-vdW-DF2, 12% for ωB97M-V, 15% for RPBE-D3 and 17% for HSE06-D3. In 70 random cases, two searches that were at least as thorough as this one differed by over 0.05 eV in five (by up to 1.2 eV, or about 50%), and in a sixth only one of them found a minimum with the molecule whole. So a lower structure is missed in a few per cent or more. In 25 cases, 1.3 to 2 times the area moved the energy by 0.02 eV on average (1%), and 0.19 at most. In 27 cases on nine crystalline faces, a slab half as thick again moved it by 0.01 eV on average (1%) and 0.08 at most, but on rutile TiO₂(110) the thickness moved it by up to 0.3 eV (12%).", "adsorption_energy_eV": {"r²SCAN+rVV10": -0.42, "rev-vdW-DF2": -0.39, "RPBE-D3": -0.52, "HSE06-D3": -0.77, "ωB97M-V": -0.51}, "agreement": "The 5 functionals agree on the sign. They span 0.38 eV, or 90% of r²SCAN+rVV10's value.", "in_r²SCAN+rVV10": {"geometry": {"about": "A bond here is a distance within 0.4 Å of the sum of two covalent radii, or 0.3 Å with H.", "binding": "No atom of it is within bonding distance of the surface, and it has no ordinary hydrogen bond.", "pair_that_comes_nearest_to_a_bond_ang": {"adsorbate Ti to surface Se": 3.97}, "height_of_its_lowest_Cl_over_the_outermost_Se_ang": 3.28, "its_most_changed_bonds_free_and_adsorbed_ang": {"Ti–Cl": [[2.172, 2.176], [2.172, 2.176], [2.172, 2.175], [2.172, 2.171]]}, "largest_move_in_the_slab_but_for_H_ang": {"Se": 0.01}, "shortest_distance_to_its_periodic_images_ang": 9.63}, "parts_of_the_energy_eV": {"straining_the_slab": 0.0, "straining_the_adsorbate": 0.0, "joining_the_two_in_those_shapes": -0.42}, "rVV10's_term_within_the_whole_eV": -0.32, "bader_charges_e": {"net_on_the_adsorbate's_atoms": -0.03}, "dipole_of_the_free_adsorbate_debye": 0.0, "shift_of_the_vacuum_level_on_adsorption_eV": 0.01, "vibrations": {"about": "Harmonic and unscaled. The slab is fixed. Modes against the surface are rough, and those under 100 cm⁻¹ aren't listed.", "free_per_cm": [505, 502, 502, 384, 133, 133, 133, 113, 113], "adsorbed_per_cm": [500, 495, 495, 381, 136, 136, 127, 115, 115], "change_of_zero_point_energy_on_adsorption_eV": 0.01}, "structure": {"about": "In Å, from the slab's nearest atom, with z along the outward normal.", "cell_ang": [[13.2, 0.0, 0.0], [-6.6, 11.431, 0.0], [0.0, 0.0, 24.0]], "adsorbate": ["Ti -3.29 -0.01 3.97", "Cl -3.29 -0.01 6.14", "Cl -3.29 -2.07 3.28", "Cl -1.50 1.01 3.28", "Cl -5.07 1.03 3.28"], "nearest_atoms_of_the_slab": ["Se 0.00 0.00 0.00", "Se -1.65 -2.86 0.00", "Se -4.96 -2.86 0.00", "Se -4.95 2.86 0.00", "Se -6.61 0.00 0.00", "Se -1.65 2.86 0.00", "Se -3.30 0.00 0.00", "Se -3.30 -5.71 0.00", "Se 1.65 2.86 0.00", "Se -8.25 2.86 0.00"]}}, "orbital_levels_from_the_vacuum_eV": {"about": "A thin slab's edges differ from a thick crystal's, and may be those of either face. An empty level within 1.2 eV of the vacuum is left out.", "r²SCAN+rVV10": {"clean_slab_over_the_whole_zone": {"highest_filled": -5.35, "lowest_empty": -3.65}, "free_adsorbate": {"highest_filled": -8.6, "lowest_empty": -4.53}, "clean_slab_on_the_mesh": {"highest_filled": -5.4, "lowest_empty": -3.58}, "with_the_adsorbate_on_the_mesh": {"highest_filled": -5.42, "lowest_empty": -4.55, "shares_of_those_on_the_adsorbate": [0.0, 0.99]}}, "HSE06": {"clean_slab_over_the_whole_zone": {"highest_filled": -5.48, "lowest_empty": -3.44}, "free_adsorbate": {"highest_filled": -9.23, "lowest_empty": -4.11}, "clean_slab_on_the_mesh": {"highest_filled": -5.54, "lowest_empty": -3.36}, "with_the_adsorbate_on_the_mesh": {"highest_filled": -5.55, "lowest_empty": -4.12, "shares_of_those_on_the_adsorbate": [0.0, 0.99]}}}, "runs_below": "They are those on the slab with its adsorbate, and any that ran out of memory. The references' had like inputs, and are left out with their warnings. The first steps were stopped after six on purpose, which the DFT code can call a failure.", "run_times": ["relaxations with a learned potential, and not DFT (53 atoms): 15 s on one shared H100.", "search for poses with the learned potential PET-MAD-S 1.6.0 and D3 (53 atoms): 227 s on 16 vCPUs (Intel Xeon).", "r²SCAN+rVV10 first steps from several poses in the DFT code, 3 runs (53 atoms): 431 to 760 s each on 8 vCPUs (AMD EPYC).", "r²SCAN+rVV10 forces at displaced structures, for vibrations, in the DFT code (53 atoms): 3,039 s on 8 vCPUs (AMD EPYC).", "r²SCAN+rVV10 single point, 2 runs (53 atoms): 486 to 811 s each on 16 vCPUs (AMD EPYC, Intel Xeon).", "rev-vdW-DF2 and RPBE single points (53 atoms): 113 s on 8 vCPUs (AMD EPYC).", "HSE06 single point (53 atoms): 20 s on one H200.", "ωB97M-V single point (53 atoms): 57 s on one H200."]}